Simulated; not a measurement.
{"material": "ErPt₃ on ZnO(000-1)", "family": "contacts to zinc oxide and gallium oxide", "design": {"semiconductor": "ZnO", "face": "(000-1)", "contact": "ErPt3"}, "name": "ErPt₃ on ZnO(000-1)", "semiconductor": "ZnO", "semiconductor_face": "(000-1)", "contact": "ErPt3", "contact_structure": "relaxed from COD 1524324", "contact_space_group": "Pm-3m", "spin": "none, so any magnetic order is left out", "terminating_element": null, "segregated_element": null, "method": "Periodic cells of alternating semiconductor and contact, each with two interfaces and its own orientation of the contact, which takes the strain. The learned potential PET-MAD chose each cell's endings and arrangement. Our DFT code then relaxed all but the semiconductor's middle in r²SCAN (PAW, 480 eV). That build's own runs of the bulk crystals set its energies and levels against tables of the crystals' lattices, energies of formation and HSE06 band edges. A barrier joins r²SCAN's Fermi level to the bulk's HSE06 band edges through the electrostatic potential in that middle, with spin–orbit coupling in the valence edge. It is the named face's, and the interface energy is the mean of that face's and the opposite one's. The interface energy is against the bulk semiconductor and the strained contact, whose strain energy is the learned potential's, at the chemical potentials given, which are in the middle of any range that is left free, and against the pure element for any added atoms. That with no reservoir has each cell at the potentials that favour it least, of those that the two crystals allow. A relaxation has settled once its forces are under 0.12 eV/Å and the next step promises under 0.03 eV, or once they are under 0.35 eV/Å and two steps have gained under 0.03 eV.", "check_against_measurements": {"summary": "This method failed its comparison with measurements on such contacts. Against published electron barriers of 28 contacts on ZnO and β-Ga₂O₃, it was 0.57 eV off (root mean square), and 0.28 eV too low on average. The difference between two contacts was 0.75 eV off, which is worse than the 0.25 eV of predicting none, as it makes barriers vary with the metal far more than measured ones do. Compounds and interface energies are unchecked. That comparison came before the search was made to favour stoichiometric faces, and a rerun of most of its cases was still worse than predicting none. The calculated gaps of ZnO and β-Ga₂O₃ are only 2.50 and 4.19 eV, against a measured 3.35 (as quoted in Allen's thesis, University of Canterbury, 2008) and 4.88 (as quoted by Mock et al., Physical Review B 96, 245205, 2017), so hole barriers are probably too low. So these values are this method's, and aren't known to be a real contact's.", "properties": {}}, "notes": ["on this polar face the barrier is rough, as the potential's slope in the semiconductor's middle is followed in a straight line to the face", "the 4f electrons of Er are held in the core, as for a trivalent atom", "every interface is clean and at 0 K; the search lets the outer 3 to 4 Å of each crystal mix, which for a reactive metal can take up most or all of the contact, as that may be only 11 Å thick", "the search is short and can miss the lowest arrangement, and the barriers have no image lowering or band bending", "the k-mesh is shifted to leave out the zone's centre, so states at a band's very edge aren't sampled; a negative barrier means that the Fermi level lies in the band, and its size is rough", "VASP supplied the band edges' small steps from the k-mesh to the true extrema, and the spin–orbit shift", "the learned potential was given Y in place of Er", "in choosing the cells, any more or less O than a stoichiometric face has was priced at whichever end of the semiconductor's range of chemical potentials favours it least", "the search could add or remove outer atoms, so the element that meets the contact needn't be the one that usually ends this face"], "caution": "Some of these results are doubtful; see the notes after them.", "electron_barrier_eV": -0.11, "hole_barrier_eV": 2.61, "hse06_band_gap_eV": 2.5, "interface_energy_J_per_m2": -0.49, "interface_energy_with_no_reservoir_J_per_m2": 2.62, "values_are": "means over the cells", "cells_without_a_result": 0, "barrier_standard_error_eV": 0.27, "barrier_standard_error_is": "from the 0.27 eV by which such a contact's cells usually scatter", "chemical_potentials_against_the_elements_eV": {"Zn": -1.64, "O": -1.64, "Er": -2.23, "Pt": -0.74}, "cells": [{"contact_face": "(111)", "contact_strains_percent": [-2.5, -2.5], "area_angstrom2": 27.3, "formula": "Er9O27Pt15Zn26", "electron_barrier_eV": -0.11, "hole_barrier_eV": 2.61, "interface_energy_J_per_m2": -0.49, "rough_electron_barrier_at_the_opposite_face_eV": 0.07, "depth_of_the_deepest_atom_whose_bonding_differs_from_the_bulks_angstrom": 5.6, "k_mesh": [6, 6, 1], "largest_force_eV_per_angstrom": 0.069, "relaxation_settled": true, "thickest_mixed_layer_angstrom": 2.7, "contact_atoms": 24, "contact_atoms_over_3.6_angstrom_from_the_semiconductors": 16, "structure_from_the_learned_potential": {"lattice_angstrom": [[4.858, 2.805, 0.0], [-4.858, 2.805, 0.0], [1.739, -1.047, 40.285]], "species": ["Er", "Pt", "Pt", "Pt", "Pt", "Pt", "Pt", "Er", "Zn", "Zn", "O", "O", "O", "Er", "Er", "O", "O", "O", "Zn", "Zn", "Zn", "Zn", "Zn", "Zn", "O", "O", "O", "Zn", "Zn", "Zn", "O", "O", "O", "Zn", "Zn", "Zn", "O", "O", "O", "Zn", "Zn", "Zn", "O", "O", "O", "Zn", "Zn", "Zn", "O", "O", "O", "Zn", "Zn", "Zn", "O", "O", "O", "Zn", "Zn", "Zn", "O", "O", "O", "Er", "Er", "Pt", "Pt", "Pt", "Er", "Pt", "Pt", "Er", "Pt", "Pt", "Pt", "Er", "Pt"], "cartesian_positions_angstrom": [[-1.746, 2.889, -17.957], [-4.185, 4.266, -17.863], [-1.709, 5.695, -17.865], [0.672, 4.32, -17.866], [-0.05, 2.875, -15.525], [2.34, 4.248, -15.493], [-2.516, 4.289, -15.487], [-0.071, 5.678, -14.449], [-1.614, 2.881, -13.581], [1.417, 2.92, -13.514], [-0.016, 5.64, -12.307], [-1.659, 2.517, -11.781], [1.617, 2.529, -11.741], [3.284, 3.421, -10.831], [-3.299, 3.412, -10.834], [-1.797, 4.383, -9.29], [1.779, 4.386, -9.283], [-0.011, 6.735, -9.095], [1.562, 2.324, -8.115], [-1.581, 2.33, -8.111], [-0.01, 4.744, -8.628], [-1.613, 2.815, -5.756], [0.0, 0.024, -5.152], [1.614, 2.815, -5.757], [1.65, 0.948, -4.916], [-1.649, 0.947, -4.917], [0.0, 3.734, -4.936], [1.619, 0.935, -2.929], [-1.619, 0.935, -2.929], [0.0, 3.74, -2.929], [-1.619, 2.805, -2.296], [0.0, 0.0, -2.296], [1.619, 2.805, -2.296], [-1.619, 2.805, -0.316], [0.0, 0.0, -0.316], [1.619, 2.805, -0.316], [1.619, 0.935, 0.316], [-1.619, 0.935, 0.316], [0.0, 3.74, 0.316], [1.619, 0.935, 2.296], [-1.619, 0.935, 2.296], [0.0, 3.74, 2.296], [-1.619, 2.805, 2.929], [0.0, 0.0, 2.929], [1.619, 2.805, 2.929], [-1.62, 2.8, 4.902], [-0.001, -0.003, 4.902], [1.618, 2.8, 4.902], [1.619, 0.932, 5.54], [-1.62, 0.931, 5.54], [-0.001, 3.737, 5.538], [3.232, 3.726, 7.504], [-3.231, 3.728, 7.504], [-0.002, 3.74, 7.502], [0.001, 5.592, 8.156], [1.625, 2.804, 8.156], [-1.628, 2.801, 8.158], [0.016, 0.424, 10.082], [1.23, 2.586, 10.078], [-1.245, 2.561, 10.081], [2.666, 3.393, 11.152], [-2.674, 3.388, 11.152], [0.002, 4.378, 11.147], [3.238, 1.849, 12.508], [-3.24, 1.849, 12.534], [2.444, 3.22, 14.985], [-0.035, 4.657, 14.985], [-2.411, 3.28, 14.987], [-0.003, 1.849, 15.105], [-0.811, 0.446, 17.519], [1.618, 1.847, 17.52], [-3.241, 1.847, 17.456], [-0.809, 3.248, 17.52], [0.809, 3.255, 19.926], [-1.63, 1.847, 19.927], [-1.623, 4.65, 20.016], [-4.047, 3.241, 19.927]]}, "structure_relaxed_in_r2scan": {"lattice_angstrom": [[4.858, 2.805, 0.0], [-4.858, 2.805, 0.0], [1.733, -1.03, 40.117]], "species": ["Er", "Pt", "Pt", "Pt", "Pt", "Pt", "Pt", "Er", "Zn", "Zn", "O", "O", "O", "Er", "Er", "O", "O", "O", "Zn", "Zn", "Zn", "Zn", "Zn", "Zn", "O", "O", "O", "Zn", "Zn", "Zn", "O", "O", "O", "Zn", "Zn", "Zn", "O", "O", "O", "Zn", "Zn", "Zn", "O", "O", "O", "Zn", "Zn", "Zn", "O", "O", "O", "Zn", "Zn", "Zn", "O", "O", "O", "Zn", "Zn", "Zn", "O", "O", "O", "Er", "Er", "Pt", "Pt", "Pt", "Er", "Pt", "Pt", "Er", "Pt", "Pt", "Pt", "Er", "Pt"], "cartesian_positions_angstrom": [[-1.74, 2.874, -17.891], [-4.179, 4.249, -17.824], [-1.706, 5.679, -17.827], [0.677, 4.306, -17.83], [-0.059, 2.858, -15.522], [2.348, 4.242, -15.469], [-2.508, 4.27, -15.464], [-0.062, 5.66, -14.434], [-1.595, 2.861, -13.567], [1.418, 2.887, -13.517], [-0.024, 5.696, -12.312], [-1.685, 2.55, -11.763], [1.629, 2.557, -11.732], [3.273, 3.463, -10.841], [-3.309, 3.457, -10.839], [-1.815, 4.419, -9.346], [1.787, 4.425, -9.337], [-0.018, 6.722, -9.126], [1.558, 2.267, -8.128], [-1.576, 2.27, -8.129], [-0.016, 4.675, -8.724], [-1.612, 2.826, -5.758], [0.0, 0.026, -5.179], [1.612, 2.825, -5.758], [1.648, 0.951, -4.908], [-1.649, 0.951, -4.909], [-0.0, 3.738, -4.917], [1.619, 0.935, -2.929], [-1.619, 0.935, -2.929], [0.0, 3.74, -2.929], [-1.619, 2.805, -2.296], [0.0, 0.0, -2.296], [1.619, 2.805, -2.296], [-1.619, 2.805, -0.316], [0.0, 0.0, -0.316], [1.619, 2.805, -0.316], [1.619, 0.935, 0.316], [-1.619, 0.935, 0.316], [0.0, 3.74, 0.316], [1.619, 0.935, 2.296], [-1.619, 0.935, 2.296], [0.0, 3.74, 2.296], [-1.619, 2.805, 2.929], [0.0, 0.0, 2.929], [1.619, 2.805, 2.929], [-1.62, 2.8, 4.91], [0.0, -0.003, 4.91], [1.618, 2.801, 4.91], [1.62, 0.932, 5.546], [-1.62, 0.93, 5.546], [-0.001, 3.736, 5.545], [3.24, 3.729, 7.526], [-3.237, 3.735, 7.526], [-0.005, 3.733, 7.525], [0.004, 5.589, 8.164], [1.627, 2.808, 8.164], [-1.633, 2.801, 8.165], [0.036, 0.426, 10.111], [1.221, 2.606, 10.108], [-1.258, 2.545, 10.108], [2.66, 3.396, 11.157], [-2.67, 3.381, 11.157], [0.006, 4.386, 11.151], [3.239, 1.85, 12.5], [-3.241, 1.85, 12.548], [2.436, 3.226, 14.95], [-0.026, 4.655, 14.949], [-2.417, 3.273, 14.951], [-0.005, 1.847, 15.094], [-0.811, 0.44, 17.472], [1.62, 1.847, 17.473], [-3.237, 1.847, 17.394], [-0.81, 3.254, 17.471], [0.809, 3.252, 19.853], [-1.625, 1.846, 19.854], [-1.621, 4.65, 19.931], [-4.048, 3.244, 19.852]]}}], "notes_on_the_results": {"notes": ["at electron barriers under 0.37 eV the Fermi level is inside r²SCAN's own conduction band, whose electrons may hold the barrier up", "in its cell the two crystals have mixed, so the interface isn't abrupt: the barrier there is that of the mixed layer found, and not of the contact's own crystal and face, and the interface energy includes the heat of that reaction, as far as this thin cell and short search let it go", "the search could add or remove atoms at the chemical potentials given, as if from a reservoir, and the interface energy includes what that gained; had the two crystals been their only source, with pure elements left over, the same cells would give 2.62 J/m², or less if those elements reacted in turn", "the bulk lattices, and any relaxation that isn't's, with its printed forces, are from older builds, which hold a lanthanide's 4f shell in the core by other PAW files: pslibrary's, with an added f projector"]}, "run_times": ["structure search with the learned potential PET-MAD, 2 runs (77 to 127 atoms): 380 to 569 s each on 16 vCPUs (AMD EPYC).", "r²SCAN relaxation in our DFT code (77 atoms): 144 s on 16 vCPUs (Intel Xeon).", "r²SCAN single point of a contact's cell in our DFT code (77 atoms): 74 s on 16 vCPUs (AMD EPYC).", "r²SCAN single point of the bulk semiconductor in our DFT code (4 atoms): 3 s on 16 vCPUs (AMD EPYC).", "r²SCAN single points of the bulk references in our DFT code, 5 runs (2 to 4 atoms): 4 to 15 s each on 8 vCPUs (AMD EPYC, Intel Xeon).", "r²SCAN single points of the bulk references in our DFT code (1 atoms): 4 s on 16 vCPUs (AMD EPYC)."]}